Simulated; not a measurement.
{"material": "amorphous Hf₈₇Al₈Si₅ oxide", "family": "amorphous high-κ oxides", "design": {"base": "Hf", "second": "Si", "second_percent": 5, "third": "Al", "third_percent": 8, "fourth": null, "fourth_percent": 0, "nitrogen": 0}, "nominal_atomic_percent": {"Al": 2.7, "Hf": 29.39, "O": 66.22, "Si": 1.69}, "method": "One cell of this glass, which learned potentials quenched from the melt and DFT then relaxed. One cell's values scatter about the glass's. Springs kept the hot anions from pairing. So fast a quench leaves more disorder than a real glass has, and the composition may really crystallise or unmix. VASP then calculated the cells in r²SCAN+rVV10 at one k-point, without spin. A cell counts as relaxed if no force is over 0.15 eV/Å. A learned potential proposes how the ions follow a strain or a field, and directions in which it slides are pinned. That can leave one cell's modulus a fifth too high. The moduli are Voigt's averages, an upper bound. Neighbours are counted within 1.32 times the cation's usual distance to its three nearest anions, and their means are over the cations. The mean bond length averages each kind of bond's median. The formation energy is from the elements' crystals and molecules, whose runs had their own cutoff and k-meshes, with no correction. The electrons' responses are plain r²SCAN's. The spectrum is of independent electrons on a finer mesh, with the empty bands raised by HSE06's shift. Tauc's line is fitted where α is 30,000 to 200,000 per cm, and no gap is given where it ends well below the cells' lowest transitions. The index is at 633 nm, from ε∞ in a finite field, with that spectrum's dispersion.", "check_against_measurements": {"summary": "Against measurements on dense films and bulk glasses of oxides and oxynitrides, this method's mean error, and its root-mean-square error in a change, were: density 1% low and 5% (45 cases); Young's modulus 18% low and 21% (29 cases); index 1% high and 3% (34 cases); dielectric constant κ 3% low and 37% (76 cases); Tauc gap 13% low and 23% (31 cases, and 1 with no value). Over amorphous materials of all sorts, they were 1% high and 2% for 50 bond lengths, and 1% high and 13% for 53 coordination numbers. No formation energy or thermal conductivity was compared.", "properties": {"density": {"bar": "met", "least_change_taken_as_resolved": "12%"}, "Young's modulus": {"bar": "missed, with an error in a change of 21% (23% among films), against a bar of 11% and 64% for predicting no change", "least_change_taken_as_resolved": "26%"}, "refractive index": {"bar": "missed, with an error in a change of 4.1% among films, against a bar of 3.5% and 19% for predicting no change", "least_change_taken_as_resolved": "7%"}, "dielectric constant κ": {"bar": "missed, with an error in a change of 37% (45% among films), against a bar of 15% and 90% for predicting no change", "least_change_taken_as_resolved": "57%"}, "Tauc gap": {"bar": "missed, with an error in a change of 23%, against a bar of 9% and 39% for predicting no change", "least_change_taken_as_resolved": "26%"}, "mean bond length": {"bar": "missed, with an error in a change of 2.7% among films, against a bar of 2% and 22% for predicting no change", "least_change_taken_as_resolved": "4%"}, "mean coordination number": {"bar": "missed, with an error in a change of 13% (15% among films), against a bar of 10% and 69% for predicting no change", "least_change_taken_as_resolved": "17%"}}}, "atoms_in_the_cell": {"Al": 4, "Hf": 29, "O": 66, "Si": 1}, "density_g_per_cm3": 8.519, "mean_coordination": 6.176, "mean_bond_length_angstrom": 2.077, "formation_energy_ev_per_atom": -3.635, "static_dielectric_constant": 16.464, "refractive_index": 2.02, "tauc_gap_ev": 5.451, "electronic_dielectric_constant": 3.967, "hse06_gap_between_levels_at_gamma_ev": 5.361, "failures": ["It gave no elastic constants. They came out unstable, which this method's noise can cause."], "structure_from_the_learned_potential": {"cubic_cell_side_angstrom": 10.736, "positions_angstrom": {"Al": [[3.965, 3.684, 5.64], [7.702, 5.698, 10.362], [5.445, 9.771, 8.74], [5.182, 2.075, 1.508]], "Hf": [[1.746, 5.643, 5.404], [1.972, 2.873, 8.275], [0.798, 10.451, 9.479], [10.637, 2.582, 3.635], [6.749, 4.92, 7.629], [9.232, 10.395, 3.703], [8.8, 8.317, 0.806], [5.201, 7.109, 10.64], [9.302, 2.99, 9.554], [10.562, 7.3, 8.711], [3.649, 9.532, 1.159], [2.85, 7.837, 7.459], [0.442, 7.825, 3.008], [9.381, 2.863, 6.313], [0.524, 10.225, 6.197], [7.659, 3.552, 2.511], [6.11, 6.258, 4.82], [2.429, 6.025, 10.674], [3.655, 8.247, 4.236], [3.044, 0.992, 3.477], [3.906, 4.753, 2.478], [9.148, 5.394, 4.482], [6.056, 9.913, 3.617], [10.368, 5.422, 0.993], [7.776, 8.32, 6.407], [8.163, 0.171, 8.629], [8.306, 0.686, 0.907], [1.872, 2.797, 0.707], [3.403, 0.401, 6.428]], "O": [[10.097, 9.397, 2.053], [6.275, 5.992, 9.335], [8.257, 4.472, 0.8], [7.306, 5.187, 3.551], [1.541, 0.673, 7.578], [0.654, 5.743, 9.747], [1.25, 6.551, 7.184], [3.8, 1.783, 8.012], [7.717, 1.95, 10.245], [9.216, 6.644, 10.372], [0.172, 3.93, 5.219], [3.394, 7.605, 0.887], [10.55, 9.188, 4.595], [2.362, 9.192, 5.846], [6.902, 1.685, 1.969], [6.478, 6.767, 6.822], [1.588, 1.613, 9.907], [2.172, 7.013, 3.719], [7.681, 9.879, 2.323], [2.128, 10.018, 0.056], [5.068, 9.177, 10.331], [7.711, 10.01, 4.959], [5.638, 3.698, 2.304], [4.679, 6.303, 3.454], [9.949, 4.289, 2.746], [4.974, 8.664, 2.582], [9.459, 6.84, 2.319], [2.558, 3.958, 9.833], [9.439, 1.348, 2.469], [5.734, 8.317, 4.934], [1.315, 1.75, 2.515], [4.35, 5.381, 0.592], [10.258, 8.852, 10.053], [3.55, 6.945, 9.131], [4.065, 1.998, 5.166], [8.576, 3.018, 4.335], [5.501, 4.54, 5.859], [0.941, 6.992, 1.2], [6.016, 0.708, 8.628], [9.529, 10.161, 7.345], [2.642, 4.062, 6.77], [3.531, 6.815, 5.87], [10.057, 1.118, 5.146], [9.136, 7.347, 7.429], [7.035, 7.137, 0.732], [6.962, 9.287, 7.999], [4.699, 0.434, 2.221], [1.117, 8.899, 8.089], [0.045, 6.496, 4.608], [2.513, 9.686, 2.938], [1.822, 0.796, 5.085], [8.403, 4.642, 6.301], [10.641, 3.405, 0.299], [3.502, 2.612, 2.05], [4.343, 10.38, 4.707], [4.77, 1.995, 10.541], [1.909, 4.71, 1.551], [5.755, 3.394, 8.398], [4.085, 9.592, 7.679], [2.984, 4.355, 4.285], [8.331, 4.614, 8.961], [8.346, 1.99, 7.731], [8.089, 7.1, 4.821], [7.864, 9.859, 10.469], [9.809, 0.805, 9.91], [10.686, 3.098, 7.948]], "Si": [[5.139, 2.057, 8.982]]}}, "structure_relaxed_by_dft": {"cubic_cell_side_angstrom": 10.747, "positions_angstrom": {"Al": [[3.959, 3.685, 5.644], [7.718, 5.704, 10.361], [5.453, 9.781, 8.742], [5.189, 2.084, 1.512]], "Hf": [[1.742, 5.654, 5.414], [1.972, 2.878, 8.292], [0.799, 10.466, 9.481], [10.648, 2.59, 3.648], [6.749, 4.929, 7.635], [9.234, 10.412, 3.718], [8.829, 8.316, 0.793], [5.222, 7.115, 10.669], [9.308, 2.993, 9.56], [10.581, 7.303, 8.711], [3.668, 9.547, 1.152], [2.858, 7.848, 7.472], [0.435, 7.839, 3.02], [9.391, 2.863, 6.323], [0.525, 10.227, 6.204], [7.673, 3.554, 2.516], [6.115, 6.256, 4.82], [2.439, 6.044, 10.687], [3.661, 8.256, 4.246], [3.041, 0.989, 3.477], [3.91, 4.755, 2.486], [9.151, 5.396, 4.495], [6.055, 9.921, 3.628], [10.382, 5.426, 1.005], [7.782, 8.326, 6.411], [8.168, 0.17, 8.649], [8.347, 0.675, 0.907], [1.87, 2.81, 0.703], [3.4, 0.399, 6.43]], "O": [[10.094, 9.416, 2.059], [6.282, 6.01, 9.343], [8.262, 4.473, 0.792], [7.315, 5.192, 3.551], [1.542, 0.672, 7.581], [0.67, 5.761, 9.766], [1.248, 6.564, 7.189], [3.8, 1.785, 8.021], [7.738, 1.915, 10.227], [9.238, 6.644, 10.371], [0.164, 3.941, 5.235], [3.397, 7.623, 0.884], [10.545, 9.192, 4.608], [2.362, 9.201, 5.859], [6.922, 1.71, 1.915], [6.487, 6.772, 6.822], [1.58, 1.618, 9.916], [2.167, 7.036, 3.731], [7.686, 9.923, 2.343], [2.155, 10.036, 0.033], [5.082, 9.18, 10.335], [7.712, 10.021, 4.974], [5.634, 3.688, 2.348], [4.672, 6.315, 3.463], [9.95, 4.293, 2.754], [4.984, 8.674, 2.573], [9.471, 6.85, 2.32], [2.565, 3.967, 9.848], [9.446, 1.358, 2.491], [5.74, 8.318, 4.927], [1.311, 1.771, 2.524], [4.36, 5.397, 0.611], [10.281, 8.86, 10.063], [3.553, 6.951, 9.142], [4.048, 1.994, 5.169], [8.591, 3.028, 4.339], [5.49, 4.546, 5.866], [0.942, 6.997, 1.221], [6.021, 0.707, 8.638], [9.553, 10.175, 7.367], [2.633, 4.06, 6.773], [3.531, 6.829, 5.879], [10.064, 1.121, 5.154], [9.141, 7.354, 7.437], [7.067, 7.138, 0.726], [6.969, 9.297, 8.003], [4.716, 0.447, 2.239], [1.127, 8.902, 8.104], [0.044, 6.493, 4.603], [2.525, 9.703, 2.923], [1.818, 0.776, 5.079], [8.387, 4.634, 6.305], [10.647, 3.412, 0.301], [3.501, 2.609, 2.042], [4.336, 10.38, 4.709], [4.768, 1.991, 10.554], [1.911, 4.718, 1.548], [5.768, 3.397, 8.419], [4.093, 9.595, 7.678], [2.98, 4.368, 4.293], [8.335, 4.622, 8.963], [8.369, 1.989, 7.745], [8.094, 7.103, 4.827], [7.883, 9.86, 10.488], [9.83, 0.803, 9.928], [10.697, 3.103, 7.961]], "Si": [[5.142, 2.058, 8.993]]}}, "run_times": ["melt and quench on the learned potential PET-MAD-S 1.6 (with VASP's single points, to correct its pressure), 6 runs (98 to 101 atoms): 6,423 to 7,431 s each on 4 vCPUs (AMD EPYC).", "r²SCAN+rVV10 relaxation in VASP, 6 runs (98 to 101 atoms): 412 to 856 s each on 16 vCPUs (AMD EPYC).", "r²SCAN response to a field in VASP, 4 runs (98 to 101 atoms): 1,271 to 1,674 s each on 16 vCPUs (AMD EPYC).", "r²SCAN+rVV10 force constants in VASP, 4 runs (98 to 101 atoms): 509 to 1,055 s each on 16 vCPUs (AMD EPYC).", "r²SCAN+rVV10 elastic constants in VASP, 5 runs (98 to 101 atoms): 770 to 1,410 s each on 16 vCPUs (AMD EPYC, Intel Xeon).", "HSE06 levels in VASP, 4 runs (98 to 101 atoms): 149 to 354 s each on 16 vCPUs (AMD EPYC, Intel Xeon).", "r²SCAN optical spectrum in VASP, 4 runs (98 to 101 atoms): 462 to 948 s each on 16 vCPUs (AMD EPYC).", "r²SCAN+rVV10 elastic constants in VASP, with no result: 1,170 s on 16 vCPUs (AMD EPYC)."]}